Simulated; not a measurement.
{"formula": "Pd16B3", "space_group": "C2/c", "property": "relaxed structure and formation energy", "method": {"name": "r²SCAN", "program": "dft", "known_error": "On alloys and other crystals with few anions or none in our tests, it missed measured formation enthalpies by 0.05 eV per atom and volumes by 1.5% on average. Its competing phases and elements may have used any of our builds. Put on one zero, their energies agreed within 0.13 meV per atom in nine of ten, but about one magnetic run in fifty ended in another state."}, "notes": ["A learned potential took the relaxation's first steps, and DFT finished it. No distortion of lower symmetry was looked for, except any that an order of spins or orbitals brings, so the crystal may be unstable against one.", "The hull is built from a list of measured and predicted phases of these elements, in the same method. Most of those were relaxed by a learned potential and then loosely by DFT, which in a few left the potential's cell as it was.", "In our tests the cohesive energies of 22 transition metals missed by 0.4 eV per atom on average, and a compound carries its elements' errors in proportion.", "The states at the Fermi level are averaged over about 0.1 eV.", "A label such as Pd1 counts that element's sites, in the structure's order.", "Our list of phases has no other structure of this formula, so none was compared.", "The relaxed crystal is itself among the listed phases, one from the Materials Project."], "values": {"formation_energy_eV_per_atom": -0.217, "energy_above_hull_meV_per_atom": 0, "cohesive_energy_eV_per_atom": 4.65, "band_gap_eV": 0.0, "states_at_fermi_level_per_eV_per_atom": 0.33, "unenhanced_sommerfeld_coefficient_mJ_per_K2_per_mol_of_atoms": 0.78, "density_g_per_cm3": 10.91, "volume_Å3_per_atom": 13.9, "magnetic_order": "none", "dimensions_of_bonding": 3, "is_polar": false, "nearest_neighbours_Å": {"Pd–B": 2.03}, "neighbours": {"Pd1, Pd2, Pd3, Pd4, Pd5, Pd6, Pd8 and Pd9": "1 B at 2.03 to 2.07 Å and 12 Pd at 2.77 to 2.96 Å", "Pd7": "2 B at 2.11 and 2.12 Å (92° apart) and 12 Pd at 2.81 to 2.92 Å", "B1 and B2": "6 Pd at 2.03 to 2.12 Å [BPd₆ octahedron]"}, "lowest_mixture_of_other_formulas": [{"formula": "Pd5B", "space_group": "P2_1/c", "share_of_atoms": 0.632, "formation_energy_eV_per_atom": -0.226, "structure_is_from": "the Materials Project"}, {"formula": "Pd6B", "space_group": "Fddd", "share_of_atoms": 0.368, "formation_energy_eV_per_atom": -0.2, "structure_is_from": "the Materials Project"}], "energy_above_that_mixture_meV_per_atom": 0}, "structure": {"cell": {"a": 16.203, "b": 8.108, "c": 9.009, "beta": 116.76}, "sites": [["Pd", "4e", 0, 0.1209, 0.25], ["Pd", "4e", 0, 0.6295, 0.25], ["Pd", "8f", 0.0583, 0.125, -0.0001], ["Pd", "8f", 0.0642, 0.3757, 0.5067], ["Pd", "8f", 0.1234, 0.1243, 0.7448], ["Pd", "8f", 0.1271, 0.3743, 0.2499], ["Pd", "8f", 0.1861, 0.3776, 0.9992], ["Pd", "8f", 0.1872, 0.1339, 0.5001], ["Pd", "8f", 0.2491, 0.376, 0.745], ["B", "4e", 0, 0.3751, 0.25], ["B", "8f", 0.1834, 0.1167, 0.9995]], "relaxed_in": "r²SCAN", "before_relaxation": {"source": "a calculated one from the Materials Project", "space_group": "C2/c", "cell": {"a": 16.241, "b": 8.11, "c": 9.026, "beta": 116.74}, "sites": [["Pd", "4e", 0, 0.1206, 0.25], ["Pd", "4e", 0, 0.6299, 0.25], ["Pd", "8f", 0.0585, 0.1249, 0.0001], ["Pd", "8f", 0.064, 0.3755, 0.5068], ["Pd", "8f", 0.1235, 0.1243, 0.7446], ["Pd", "8f", 0.127, 0.3742, 0.2498], ["Pd", "8f", 0.1859, 0.3781, 0.9992], ["Pd", "8f", 0.1871, 0.134, 0.5002], ["Pd", "8f", 0.2491, 0.3759, 0.745], ["B", "4e", 0, 0.3752, 0.25], ["B", "8f", 0.1837, 0.1172, 0.9993]]}}, "notes_on_the_results": {"notes": ["The formation energy is relative to fcc Pd (ferromagnetic in r²SCAN, unlike the real metal; the moments lower that metal by about 10 meV per Pd atom) and α-rhombohedral B.", "No lower state came from starting with parallel spins."]}, "run_times": {"relaxation_and_ground_state": ["The learned potential PET-MAD, first guess at the structure, which DFT may not use (38 atoms): 12 s on 4 vCPUs (AMD EPYC).", "r²SCAN single point, 3 runs (38 atoms): from 51 s (72 k-points, light settings) to 2.8 min (72 k-points, spin-polarised, light settings) on 4 vCPUs (Intel Xeon), summing to 5.4 min.", "r²SCAN single point, 2 runs (38 atoms): 55 s (72 k-points, spin-polarised, light settings) and 68 s (180 k-points) on 16 vCPUs (Intel Xeon).", "r²SCAN relaxation (38 atoms, 72 k-points, 4 steps): 4 s on one H100 GPU.", "r²SCAN single point with band energies (38 atoms, 100 k-points, bands at 141 k-points): 73 s on 16 vCPUs (AMD EPYC).", "Together these used 75 vCPU-minutes and 4 s of an H100."]}}